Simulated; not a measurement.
{"property": "formation energy and charge levels of a defect in a 2D semiconductor or insulator", "host": "monolayer SnSe (puckered)", "formula": "SnSe", "defect": "Pd on a site of Se", "symbol": "Pd_Se", "series": ["Atoms on a site of Se, in monolayer SnSe, with what is put in changing", "Monolayers with Pd on the site of an anion, with the host changing"], "method": "Plane-wave PAW DFT in our DFT code, on a free-standing monolayer that repeats only in its plane, with no symmetry and no vibrations. r²SCAN+rVV10 made 70 rough relaxations in a cell of 48 sites at one k-point, from different sites, remade bonds, random moves and net spins, and from the lowest neutral shapes among 120 relaxations in a learned potential. The search had no starts from the learned potential PET-MAD. In 3,051 other cases its starts gave a neutral form over 0.1 eV (4% of a typical gap) below the other first starts' in 1.0%, and such a form of another defect in 2.4%. That test covered only neutral states. r²SCAN+rVV10 relaxed the lowest few at each charge in the main cell of 100 sites at Γ, and HSE06, which has no dispersion here, relaxed the lowest few of those, and each charge's shape at the next. r²SCAN+rVV10 also tried HSE06's lowest. rev-vdW-DF2 relaxed only r²SCAN+rVV10's lowest, or failing that HSE06's. Each of these three functionals has its own lattice, which is held. Forces were brought under 0.025 eV/Å. The charges from −2 to +2 were tried. The screened hybrid is a single point on HSE06's structure. It is r²SCAN with a share of exact exchange that follows the sheet's calculated screening, from 7% at short range to 100% at long range. Spin–orbit coupling is only in the values that name it, which are single points with any moment along the normal. Each listed charge's lowest state in the main cell was tested by our DFT code's search for lower electronic states. A charged cell is corrected to a lone defect by our own form of the dielectric-slab correction (after Komsa and others, Phys. Rev. X 4, 031044), with r²SCAN+rVV10's static polarisabilities and the far atoms' potentials. VASP 6.6.1 repeated r²SCAN+rVV10's structures as single points.", "lab_check_and_known_error": "This kind missed its lab check for levels, sites and ionisation energies, and passed it for the type of doping. The levels were measured by tunnelling in Mo and W dichalcogenides on substrates, while these sheets are free, and are themselves uncertain by 0.1 to 0.35 eV. With spin–orbit shifts added, HSE06's one-electron levels missed 21 measured depths by 0.30 eV on average (14% of the gap, against a mark of 10%), mostly by being shallower, and ordered 87% of clearly different pairs rightly. Its charge transition levels missed 12 by 0.29 eV (15%), the screened hybrid's by 0.27 (14%), and both ordered only 55% rightly. HSE06 had the measured type of doping in 24 of 26 cases, and the site, shape or spin in 10 of 14, some of them measured on thicker crystals, and two hosts' ionisation energies missed by 3% on average. Before doubtful measurements were set aside those were 25 of 29, 10 of 15 and, for three hosts, 6%. No formation energy was checked against a measurement. In r²SCAN+rVV10, and mostly in Mo and W dichalcogenides, a cell about twice as large moved formation energies and levels by 0.02 eV on average (under 1% of the mean energy or gap), though a shallow carrier's can move by 0.2. In that functional VASP repeated 49 formation energies to 0.02 eV on average (0.7% of their mean size), and 99 levels to under 0.01 eV (0.3% of the gap). In 59 cases from across this kind, a search with three times the starts found an HSE06 state that was over 0.1 eV lower (4% of a typical gap) at 10 of 195 charges, by up to 0.85 eV, though at none in a Mo or W dichalcogenide.", "definitions": "A defect counts as named while its guests stay near their sites and no other atom leaves its own by most of a bond. Other defects of the same atoms, such as swaps, weren't searched in full. Charge transition levels are thermodynamic, between the lowest shapes and spins found at each charge, and include the weakly screened energy of charging a sheet in vacuum. Of the band gaps, only the screened hybrid's and G₀W₀'s have that energy too, so a level just beyond another method's edge (a negative depth) can be inside a free sheet's gap. The screened hybrid's depths can be a few tenths of an eV too large, as its gap is mostly wider than G₀W₀'s and lacks spin–orbit coupling. A substrate or a dielectric would narrow the gap, and make donors and acceptors shallower. A carrier spreads over the cell if its mean weight on the outer half of the atoms is over 60% of that on all. A charge that is only such a carrier isn't counted, and a method that doesn't hold a charge has no value for its levels. A defect that is positive at mid-gap acts as a donor, and one that is negative as an acceptor, while a neutral one may still be a deep trap. There two charges are given where a level lies within 0.1 eV, and a neutral defect's spread carrier counts as given up. The screening length is 2π times the in-plane polarisability. One-electron levels are Kohn–Sham eigenvalues above that method's valence band, aligned by the far atoms with no charge correction. They're among the ten bands on either side of the last filled one, less those that spread over the cell. Without spin or spin–orbit coupling each holds two electrons. HSE06's solid reservoirs have r²SCAN+rVV10's cells, which are scaled to its own minimum unless they hold layers, chains or molecules. In a limit that is rich in one of the host's elements, the monolayer sets the other's, and no further compound is considered. A method in which the monolayer is unstable against its elements has no such limits. Heights count from the bent sheet, and nearest atoms are in Å from the defect's middle, with z along the normal. Moments are Hirshfeld's. A small v is a vacancy.", "notes": ["HSE06 suits metals poorly, so its formation energies that rest on metallic Pd are less sure, though the levels don't rest on that. In HSE06, r²SCAN+rVV10 and rev-vdW-DF2 that metal has a cohesion of about 3.0, 4.4 and 4.0 eV an atom.", "Pd_Se(+2) is counted, in r²SCAN+rVV10 and the runs that start from it, with another shape. There: One Pd lies 0.36 Å outwards and 0.31 Å sideways from a site of Se, with 5 Sn at 2.59, 2.75 (×2) and 2.81 (×2) Å. Around a taken site of Se, Sn–Sn has closed from 4.23 to 3.65 Å (×2). The sheet bends by 0.2 Å across the cell.", "Pd_Se(+2) fits the model of its charge poorly, so its correction is less sure.", "Pd_Se(-2) is counted, in r²SCAN+rVV10 and the runs that start from it, with a net spin of 2 μB.", "Pd_Se(-2) has another spin within 0.05 eV in HSE06, so its spin is undecided.", "In the screened hybrid the charge +2 is stable over less than 0.15 eV, which is within the method's error.", "In HSE06 the charge +1 is stable over less than 0.15 eV, which is within the method's error.", "In HSE06 the charge -2 is stable over less than 0.15 eV, which is within the method's error."], "host_values": {"lattice_constants_Å": {"HSE06": [4.196, 4.51], "r²SCAN+rVV10": [4.168, 4.492], "rev-vdW-DF2": [4.267, 4.393]}, "bonds_in_HSE06_Å": {"Sn–Se": [2.69, 2.82]}, "band_gap_eV": {"HSE06": 1.6, "screened hybrid": 2.19, "r²SCAN+rVV10": 1.39, "rev-vdW-DF2": 1.01, "r²SCAN+rVV10 with spin–orbit coupling": 1.3, "G₀W₀ from r²SCAN, on HSE06's structure": 2.22}, "valence_band_from_the_vacuum_eV": {"HSE06": -4.77, "screened hybrid": -5.08, "r²SCAN+rVV10": -4.65, "rev-vdW-DF2": -4.53, "r²SCAN+rVV10 with spin–orbit coupling": -4.64}, "static_screening_length_in_r²SCAN+rVV10_Å": 116.7, "carriers_trapped_by_the_perfect_sheet": {"about": "In the same cells and methods, the sheet with no defect was searched for a pair of holes or of electrons that traps itself, from joined atoms and broken bonds, and in HSE06 for a single carrier, from a few distortions. A positive depth means that they are lower trapped than in the band, and a negative one that the state is metastable. No barrier to trapping was calculated, and none of this was checked against a measurement.", "states": [{"carriers": "two electrons", "structure_in_HSE06": "Of the host's atoms, these have drawn together: Se–Sn from 3.37 to 2.87 Å, Se–Sn from 3.37 to 2.95 Å and Sn–Sn from 4.20 to 3.13 Å. Of the host's atoms, these have drawn apart: Se–Sn from 2.82 to 3.43 Å (×2). The sheet bends by 0.4 Å across the cell.", "transition": "(0/-2)", "below_the_conduction_band_eV": {"HSE06": -0.22, "screened hybrid": 0.1, "r²SCAN+rVV10": -0.31}}]}, "formation_energy_eV_per_formula_unit": {"HSE06": -0.79, "r²SCAN+rVV10": -0.65, "rev-vdW-DF2": -0.69}}, "formation_energy_when_neutral_eV": {"from fcc Pd and solid Se (P3_121)": {"HSE06": 0.8, "r²SCAN+rVV10": 1.11, "rev-vdW-DF2": 0.89, "r²SCAN+rVV10 in VASP": 1.12}, "on the two limits": "They are lower bounds, since a guest's own compounds with the host's elements may form first, which can raise them by several eV.", "Sn-rich, with Pd from fcc Pd": {"HSE06": 0.01, "r²SCAN+rVV10": 0.46, "rev-vdW-DF2": 0.2}, "Se-rich, with Pd from fcc Pd": {"HSE06": 0.8, "r²SCAN+rVV10": 1.11, "rev-vdW-DF2": 0.89}}, "charge_with_the_Fermi_level_at_mid_gap": {"HSE06": "0", "screened hybrid": "0", "r²SCAN+rVV10": "0", "rev-vdW-DF2": "0"}, "charges_stable_within_the_gap": {"HSE06": [1, 0, -1, -2], "screened hybrid": [2, 1, 0, -1, -2]}, "charge_transition_levels": [{"transition": "(+2/+1)", "caution": "Some of these results are doubtful; see the notes after them.", "from_the_vacuum_eV": {"HSE06": -4.94, "screened hybrid": -5.06}, "above_the_valence_band_eV": {"HSE06": -0.17, "screened hybrid": 0.03}, "below_the_conduction_band_eV": {"HSE06": 1.77, "screened hybrid": 2.17}, "notes_on_the_results": {"caution": ["At the charge +2, r²SCAN+rVV10 has another shape or spin than HSE06, and rev-vdW-DF2 starts from that."]}}, {"transition": "(+1/0)", "from_the_vacuum_eV": {"HSE06": -4.74, "screened hybrid": -4.82}, "above_the_valence_band_eV": {"HSE06": 0.03, "screened hybrid": 0.26}, "below_the_conduction_band_eV": {"HSE06": 1.57, "screened hybrid": 1.93}}, {"transition": "(0/-1)", "from_the_vacuum_eV": {"HSE06": -3.48, "screened hybrid": -3.55, "r²SCAN+rVV10": -3.5, "rev-vdW-DF2": -3.57, "r²SCAN+rVV10 with spin–orbit coupling": -3.52, "r²SCAN+rVV10 in VASP": -3.49}, "above_the_valence_band_eV": {"HSE06": 1.29, "screened hybrid": 1.53, "r²SCAN+rVV10": 1.15, "rev-vdW-DF2": 0.97, "r²SCAN+rVV10 with spin–orbit coupling": 1.13}, "below_the_conduction_band_eV": {"HSE06": 0.31, "screened hybrid": 0.66, "r²SCAN+rVV10": 0.24, "rev-vdW-DF2": 0.05, "r²SCAN+rVV10 with spin–orbit coupling": 0.18}}, {"transition": "(-1/-2)", "caution": "Some of these results are doubtful; see the notes after them.", "from_the_vacuum_eV": {"HSE06": -3.19, "screened hybrid": -3.19, "r²SCAN+rVV10": -3.21, "rev-vdW-DF2": -3.22, "r²SCAN+rVV10 with spin–orbit coupling": -3.22, "r²SCAN+rVV10 in VASP": -3.19}, "above_the_valence_band_eV": {"HSE06": 1.59, "screened hybrid": 1.89, "r²SCAN+rVV10": 1.44, "rev-vdW-DF2": 1.32, "r²SCAN+rVV10 with spin–orbit coupling": 1.42}, "below_the_conduction_band_eV": {"HSE06": 0.01, "screened hybrid": 0.3, "r²SCAN+rVV10": -0.06, "rev-vdW-DF2": -0.31, "r²SCAN+rVV10 with spin–orbit coupling": -0.12}, "notes_on_the_results": {"caution": ["At the charge -2, r²SCAN+rVV10 has another shape or spin than HSE06, and rev-vdW-DF2 starts from that."]}}], "agreement_of_the_methods": "HSE06, r²SCAN+rVV10 and rev-vdW-DF2 agree on the sign of the formation energy from the elements, and span 0.31 eV, or 28% of the largest. HSE06, screened hybrid, r²SCAN+rVV10 and rev-vdW-DF2 agree on its charge at mid-gap. From the vacuum, the 2 functionals' (+2/+1) levels span 0.12 eV, or 7% of HSE06's gap. From the vacuum, the 2 functionals' (+1/0) levels span 0.08 eV, or 5% of HSE06's gap. From the vacuum, the 4 functionals' (0/-1) levels span 0.09 eV, or 6% of HSE06's gap. From the vacuum, the 4 functionals' (-1/-2) levels span 0.03 eV, or 2% of HSE06's gap.", "states": [{"charge": 2, "method": "HSE06", "net_spin_μB": 0, "structure": "One Pd lies 0.28 Å outwards and 0.28 Å sideways from a site of Se, with 5 Sn at 2.65, 2.75 (×2), 2.78 and 2.90 Å. Around a taken site of Se, Sn–Sn has closed from 4.20 to 3.57 Å. Of the host's atoms, these have drawn together: Se–Sn from 3.37 to 2.71 Å and Se–Sn from 3.37 to 2.88 Å. Of the host's atoms, these have drawn apart: Se–Sn from 2.82 to 4.10 Å. The sheet bends by 0.4 Å across the cell.", "Bader_charges_e": ["Pd -0.55"], "one_electron_levels_in_the_gap_eV": {"HSE06": ["0.79: empty, 54% on Sn, 36% on Se, 10% on Pd", "1.40: empty, 60% on Sn, 30% on Se, 11% on Pd"], "r²SCAN+rVV10 with spin–orbit coupling": ["0.22 (×2): empty", "1.19 (×4): empty"]}, "charge_correction_eV": 1.7, "nearest_atoms": ["Pd 0.00 0.00 1.15", "Sn 1.98 1.92 1.08", "Sn -1.98 1.91 0.72", "Sn -0.01 -0.07 -1.50", "Sn 1.78 -2.06 0.72", "Sn -1.96 -2.13 0.97", "Se -2.09 -1.90 -1.72", "Se 0.00 -4.11 0.89", "Se 2.10 2.51 -1.52"]}, {"charge": 1, "method": "HSE06", "net_spin_μB": 1, "structure": "One Pd lies 0.27 Å outwards and 0.37 Å sideways from a site of Se, with 5 Sn at 2.64, 2.75 (×2) and 2.81 (×2) Å. The sheet bends by 0.3 Å across the cell.", "largest_moments_μB": ["Sn 0.24", "Sn 0.09", "Sn 0.09", "Se 0.06", "Se 0.06"], "Bader_charges_e": ["Pd -0.65"], "one_electron_levels_in_the_gap_eV": {"HSE06": ["1.42 (×2): up, empty, 60% on Sn, 30% on Se, 10% on Pd", "0.43: down, empty, 55% on Sn, 39% on Se, 6% on Pd", "1.49 (×2): down, empty, 62% on Sn, 30% on Se, 8% on Pd"]}, "charge_correction_eV": 0.42, "nearest_atoms": ["Pd 0.00 0.00 1.27", "Sn -1.92 1.96 1.13", "Sn 1.92 1.96 1.13", "Sn 0.00 0.03 -1.38", "Sn -1.90 -2.06 0.98", "Sn 1.90 -2.06 0.98", "Se 2.07 -1.83 -1.68", "Se -2.08 -1.83 -1.68", "Se 2.06 2.59 -1.47", "Se -2.06 2.59 -1.47", "Se 0.00 -4.09 0.96"]}, {"charge": 0, "method": "HSE06", "net_spin_μB": 0, "structure": "One Pd lies 0.15 Å outwards and 0.43 Å sideways from a site of Se, with 5 Sn at 2.69, 2.71 (×2) and 2.81 (×2) Å. The sheet bends by 0.2 Å across the cell.", "Bader_charges_e": ["Pd -0.74"], "one_electron_levels_in_the_gap_eV": {"HSE06": ["1.47 (×2): empty, 61% on Sn, 30% on Se, 10% on Pd"], "r²SCAN+rVV10 with spin–orbit coupling": ["1.20 (×4): empty"]}, "nearest_atoms": ["Pd 0.00 0.00 1.17", "Sn 1.88 1.95 1.20", "Sn -1.88 1.95 1.21", "Sn 0.00 0.12 -1.52", "Sn 1.93 -2.04 0.99", "Sn -1.93 -2.04 1.00", "Se -2.11 -1.81 -1.64", "Se 2.11 -1.81 -1.64", "Se -2.08 2.65 -1.36", "Se 2.08 2.65 -1.36", "Se 0.00 -4.06 0.94"]}, {"charge": -1, "method": "HSE06", "net_spin_μB": 1, "structure": "One Pd lies 0.14 Å outwards and 0.40 Å sideways from a site of Se, with 5 Sn at 2.66 (×2), 2.74 (×2) and 2.76 Å. Of the host's atoms, these have drawn apart: Se–Sn from 2.82 to 3.44 Å.", "largest_moments_μB": ["Sn 0.33", "Sn 0.18", "Pd 0.09"], "Bader_charges_e": ["Pd -0.83"], "one_electron_levels_in_the_gap_eV": {"HSE06": ["0.82: up, filled, 61% on Sn, 28% on Se, 12% on Pd", "1.46: up, empty, 61% on Sn, 30% on Se, 9% on Pd", "1.46: down, empty, 64% on Sn, 27% on Se, 9% on Pd", "1.51: down, empty, 61% on Sn, 30% on Se, 9% on Pd"], "r²SCAN+rVV10 with spin–orbit coupling": ["0.75: filled", "1.18 (×2): empty", "1.24: empty"]}, "charge_correction_eV": 0.44, "nearest_atoms": ["Pd 0.00 0.00 1.30", "Sn -1.97 1.79 1.37", "Sn 1.84 2.02 1.35", "Sn -0.21 -0.02 -1.34", "Sn -1.93 -1.94 1.25", "Sn 1.77 -2.11 1.11", "Se -2.22 2.52 -1.19", "Se 1.96 -1.88 -1.52", "Se 1.97 2.62 -1.27", "Se -2.30 -1.95 -1.41", "Se 4.09 0.36 1.10", "Se -0.11 -4.13 1.08"]}, {"charge": -2, "method": "HSE06", "net_spin_μB": 0, "structure": "One Pd lies 0.11 Å outwards and 0.21 Å sideways from a site of Se, with 5 Sn at 2.62, 2.68, 2.71 (×2) and 2.72 Å. Around a taken site of Se, Sn–Sn has closed from 4.20 to 3.47 Å. Of the host's atoms, these have drawn apart: Se–Sn from 2.82 to 3.39 Å, Se–Sn from 2.82 to 3.44 Å and Se–Sn from 2.82 to 3.50 Å.", "Bader_charges_e": ["Pd -0.89"], "one_electron_levels_in_the_gap_eV": {"HSE06": ["0.75: filled, 64% on Sn, 27% on Se, 9% on Pd", "1.49: empty, 62% on Sn, 28% on Se, 10% on Pd"], "r²SCAN+rVV10 with spin–orbit coupling": ["0.72 (×2): filled", "1.19: empty", "1.23: empty"]}, "charge_correction_eV": 1.74, "nearest_atoms": ["Pd 0.00 0.00 1.36", "Sn -1.68 2.08 1.52", "Sn -0.05 -0.26 -1.25", "Sn 1.78 2.04 1.51", "Sn 1.64 -2.15 1.28", "Sn -1.74 -2.09 1.31", "Se -2.14 2.39 -1.11", "Se 2.05 2.45 -1.14", "Se 2.08 -2.12 -1.37", "Se -2.20 -2.11 -1.34"], "next_states_found": [{"higher_by_eV": {"HSE06": 0.0}, "net_spin_μB": 2, "structure": "One Pd lies 0.15 Å outwards and 0.25 Å sideways from a site of Se, with 5 Sn at 2.60 and 2.69 (×4) Å. Of the host's atoms, these have drawn apart: Se–Sn from 2.82 to 3.49 Å and Se–Sn from 2.82 to 3.50 Å."}, {"higher_by_eV": {"HSE06": 0.05}, "net_spin_μB": 0, "structure": "One Pd lies 0.16 Å outwards and 0.26 Å sideways from a site of Se, with 5 Sn at 2.60 and 2.69 (×4) Å. Of the host's atoms, these have drawn apart: Se–Sn from 2.82 to 3.49 Å and Se–Sn from 2.82 to 3.50 Å. Its moments are opposed (a broken-symmetry state), so this isn't a true gap between multiplets."}]}], "lowest_neutral_shapes_of_the_search": [{"method": "r²SCAN+rVV10, roughly, in the small cell", "above_the_lowest_eV": 0.0, "net_spin_μB": 0, "structure": "One Pd lies 0.16 Å outwards and 0.43 Å sideways from a site of Se, with 5 Sn at 2.67 (×2), 2.70, 2.79 and 2.81 Å."}, {"method": "r²SCAN+rVV10, roughly, in the small cell", "above_the_lowest_eV": 1.09, "net_spin_μB": 0, "structure": "One Pd lies 0.12 Å from the sheet's middle plane, in a hollow, with 4 Sn at 2.60 (×3) and 3.00 Å and 2 Se at 2.70 and 2.72 Å. A site of Se is empty, and around it Sn–Sn is 4.34, 4.39 and 4.42 Å, against 4.17 and 4.23 Å in the perfect sheet."}], "run_times": ["r²SCAN+rVV10 single point in our DFT code (48 atoms): 23 s on 4 vCPUs (AMD EPYC).", "r²SCAN+rVV10 rough relaxations of the search, up to eight in turn, in our DFT code, 15 runs (48 atoms): 104 to 1,495 s each on 4 vCPUs (AMD EPYC 9755).", "relaxations with a learned potential, and not DFT (48 atoms): 4 s on one shared H100.", "r²SCAN+rVV10 single point in our DFT code, 6 runs (100 atoms): 43 to 307 s each on 16 vCPUs (AMD EPYC, AMD EPYC 9755).", "r²SCAN+rVV10 relaxation in our DFT code, 8 runs (100 atoms): 221 to 609 s each on 16 vCPUs (AMD EPYC 9755).", "HSE06 single point in our DFT code (100 atoms): 12 s on one H200.", "HSE06 relaxation in our DFT code, 15 runs (100 atoms): 16 to 35 s each on one H100.", "HSE06 search for a lower electronic state in our DFT code, 6 runs (100 atoms): 37 to 53 s each on one H100.", "r²SCAN+rVV10 search for a lower electronic state in our DFT code, 6 runs (100 atoms): 460 to 947 s each on 16 vCPUs (AMD EPYC 9755).", "screened hybrid single point in our DFT code (100 atoms): 36 s on one H200.", "screened hybrid single point with a search for a lower electronic state in our DFT code, 5 runs (100 atoms): 51 to 116 s each on one H100.", "rev-vdW-DF2 single point in our DFT code (100 atoms): 33 s on 16 vCPUs (AMD EPYC).", "rev-vdW-DF2 relaxation with a search for a lower electronic state in our DFT code, 5 runs (100 atoms): 159 to 571 s each on 16 vCPUs (AMD EPYC 9755).", "r²SCAN+rVV10 spin–orbit single point in our DFT code (100 atoms): 15 s on one H200.", "r²SCAN+rVV10 spin–orbit single point with a search for a lower electronic state in our DFT code, 4 runs (100 atoms): 23 to 41 s each on one H100."]}